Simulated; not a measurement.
{"formula": "YTa3N6", "space_group": "P2_1/m", "property": "surface energy and band edges", "of": {"face": "(0 0 1)", "termination": "N, with TaN at 0.47 Å beneath it as cut"}, "method": {"name": "r²SCAN on a slab", "program": "dft"}, "notes": ["The slab is bare and stoichiometric. A learned potential (PET-OMat) chose its cut and starting positions, from which r²SCAN relaxed it.", "The values leave out spin–orbit coupling."], "caution": "Some of these results are doubtful; see the notes after them.", "structure": {"cell": {"a": 8.531, "b": 3.151, "c": 8.862, "beta": 107.64}, "sites": [["Y", "2e", 0.0761, 0.25, 0.1959], ["Ta", "2e", 0.1641, 0.25, 0.5853], ["Ta", "2e", 0.4849, 0.25, 0.3273], ["Ta", "2e", 0.6807, 0.25, 0.0098], ["N", "2e", 0.1389, 0.25, 0.9496], ["N", "2e", 0.3866, 0.25, 0.5332], ["N", "2e", 0.4719, 0.25, 0.0956], ["N", "2e", 0.6928, 0.25, 0.767], ["N", "2e", 0.7542, 0.25, 0.2732], ["N", "2e", 0.9259, 0.25, 0.5918]], "relaxed_in": "r²SCAN", "starting_structure": "a calculated one from the Alexandria database", "slab": {"atoms": 80, "thickness_A": 16.9, "surface_cell": {"a": 6.3, "b": 8.53, "gamma": 90.0}}}, "values": {"surface_energy_J_per_m2": null, "ionisation_energy_eV": null, "electron_affinity_eV": null}, "ground_state": {"method": "r²SCAN", "program": "dft", "energy_above_hull_meV_per_atom": 58, "magnetic_order": "none"}, "notes_on_the_results": {"notes": ["More than 3.5 Å below the face, neighbouring atoms move 0.5 Å against each other as the slab relaxes, so it may no longer be a piece of this crystal. So its figures are unreliable, and none is given as a value.", "The cut breaks 22.3 Ta–N (2.19 to 2.23 Å) bonds per nm², besides 7.4 Y–N (3.34 Å) contacts, for the two new faces together.", "The remaining notes are on the crystal's structure and ground state.", "At its size, the gap in r²SCAN is typically 20 to 40% too narrow, by our tests, and can be under half the real one."], "on_the_method": {"known_error": "None applies, since it gives no value."}}, "run_times": {"this_property": ["The learned potential PET-OMat, first guess at the structure, which DFT may not use (20 atoms): 14 s on 4 vCPUs (AMD EPYC).", "The learned potential PET-OMat, screening and relaxations of candidate slabs, 3 runs (at most 128 atoms): from 2.6 min (1 face) to 8.8 min (13 faces) on 16 vCPUs (AMD EPYC), summing to 14 min.", "r²SCAN relaxation in a fixed cell (80 atoms, 7 k-points, cell with vacuum, 9 steps): 48 s on 16 vCPUs (AMD EPYC).", "r²SCAN single point (80 atoms, 18 k-points, cell with vacuum): 4 s on one H100 GPU.", "r²SCAN single point (20 atoms, 216 k-points): 36 s on 4 vCPUs (Intel Xeon Platinum 8488C).", "r²SCAN single point, 2 runs: 40 s (40 atoms, 504 k-points) and 60 s (20 atoms, 1,080 k-points) on 16 vCPUs.", "r²SCAN relaxation in a fixed cell, 4 runs (cell with vacuum): from 28 s (40 atoms, 21 k-points, 8 steps) to 77 s (80 atoms, 12 k-points, 10 steps) on 16 vCPUs (AMD EPYC), summing to 3.5 min.", "r²SCAN single point, 11 runs: from 9 s (20 atoms, 135 k-points) to 6.2 min (120 atoms, 63 k-points, cell with vacuum) on 16 vCPUs (AMD EPYC), summing to 16 min.", "r²SCAN single point (40 atoms, 12 k-points, cell with vacuum): 38 s on 4 vCPUs (AMD EPYC).", "r²SCAN single point with band energies, 2 runs (cell with vacuum): 47 s (60 atoms, 27 k-points, bands at 23 k-points) and 2.3 min (120 atoms, 18 k-points, bands at 16 k-points) on 16 vCPUs (AMD EPYC).", "r²SCAN single point with band energies, 2 runs (20 atoms, bands at 1 k-point): 13 s (70 k-points) and 16 s (108 k-points) on 4 vCPUs (AMD EPYC).", "HSE06 single point with band energies (20 atoms, 70 k-points, bands at 1 k-point): 25 s on 16 vCPUs (AMD EPYC).", "HSE06 single point (20 atoms, 70 k-points): 2.1 min on 16 vCPUs (AMD EPYC).", "HSE06 single point, 2 runs (cell with vacuum): 78 s (40 atoms, 12 k-points) and 3.4 min (80 atoms, 6 k-points) on 16 vCPUs (AMD EPYC).", "Together these used 13 vCPU-hours and 4 s of an H100.", "These runs were for 5 cuts of its faces together."]}}